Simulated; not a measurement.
{"formula": "BaHgS2", "space_group": "Pmc2_1", "property": "the gap and the moments in a hybrid functional", "method": {"name": "a hybrid functional, starting from the crystal as relaxed in r²SCAN+rVV10", "program": "dft", "settings": {"hybrid": "PBE0"}, "run_in": "PBE0", "as_run": ["The DFT code calculated the crystal as relaxed in r²SCAN+rVV10, with no atom moved, in PBE0, which has 25% exact exchange at every range, with the rest of exchange and correlation from PBE."], "in_general": "Bands and any moments are made self-consistent in the hybrid from the ground state's magnetic order, with atoms held and without spin–orbit coupling. The less a crystal screens, the more exact exchange it needs. In our tests against 125 nonmagnetic solids' measured gaps, HSE06 was mostly nearer where PBE0 gave under 5 eV, which averaged 0.5 too wide. PBE0 was nearer above. Beyond 6.5 eV both fell short. The DFT code gives the levels and the moments, and our own scripts find the band edges among them."}, "notes": ["The DFT code calculated the crystal as relaxed in r²SCAN+rVV10, with no atom moved, in PBE0, which has 25% exact exchange at every range, with the rest of exchange and correlation from PBE."], "structure": {"cell": {"a": 4.218, "b": 14.363, "c": 7.337}, "sites": [["Ba", "2a", 0, 0.1015, 0], ["Ba", "2a", 0, 0.3911, 0.3221], ["Hg", "2b", 0.5, 0.142, 0.5035], ["Hg", "2b", 0.5, 0.3523, 0.8395], ["S", "2a", 0, 0.2234, 0.6155], ["S", "2b", 0.5, 0.0159, 0.2745], ["S", "2b", 0.5, 0.262, 0.1067], ["S", "2b", 0.5, 0.4688, 0.6142]], "relaxed_in": "r²SCAN+rVV10", "starting_structure": "a measured one from the Crystallography Open Database"}, "values": {"band_gap_by_PBE0_in_eV": 2.6}, "notes_on_the_results": {"notes": ["Band gap (PBE0): 2.60 eV, indirect, from a point near k = (0.05, 0, 0) to the zone-boundary point k = (0, 0.5, 0). At their nearest, the two edges' k-points lie 0.23 Å⁻¹ apart. The least direct gap is 2.67 eV, at the zone-boundary point k = (0, 0.5, 0). r²SCAN+rVV10's own gap is 1.44 eV, and its least direct gap is 1.49 eV. Here k is in the reciprocal axes of the conventional cell."]}, "run_times": {"this_calculation": ["PBE0 single point with band energies (16 atoms, 32 k-points, bands at 4 k-points): 46 s on 32 vCPUs (AMD EPYC)."]}}